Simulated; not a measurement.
{"formula": "Ti4Rh5Zn", "space_group": "P4/mmm", "property": "relaxed structure and formation energy", "method": {"name": "r²SCAN", "program": "dft", "known_error": "On alloys and other crystals with few anions or none in our tests, it missed measured formation enthalpies by 0.05 eV per atom and volumes by 1.5% on average. Its competing phases and elements may have used any of our builds. Put on one zero, their energies agreed within 0.13 meV per atom in nine of ten, but about one magnetic run in fifty ended in another state."}, "notes": ["A learned potential took the relaxation's first steps, and DFT finished it. No distortion of lower symmetry was looked for, except any that an order of spins or orbitals brings, so the crystal may be unstable against one.", "The hull is built from a list of measured and predicted phases of these elements, in the same method. Most of those were relaxed by a learned potential and then loosely by DFT, which in a few left the potential's cell as it was.", "In our tests the cohesive energies of 22 transition metals missed by 0.4 eV per atom on average, and a compound carries its elements' errors in proportion.", "The states at the Fermi level are averaged over about 0.1 eV.", "A label such as Ti1 counts that element's sites, in the structure's order.", "The formation energy is relative to ω-Ti (lower in r²SCAN than its usual form), fcc Rh and hcp Zn.", "Our list of phases has no other structure of this formula, so none was compared."], "structure": {"cell": {"a": 3.125, "c": 14.801}, "sites": [["Ti", "2g", 0, 0, 0.1007], ["Ti", "2g", 0, 0, 0.3072], ["Rh", "1c", 0.5, 0.5, 0], ["Rh", "2h", 0.5, 0.5, 0.2022], ["Rh", "2h", 0.5, 0.5, 0.3999], ["Zn", "1b", 0, 0, 0.5]], "relaxed_in": "r²SCAN", "before_relaxation": {"source": "a calculated one from the Alexandria database", "space_group": "P4/mmm", "cell": {"a": 3.15, "c": 14.888}, "sites": [["Ti", "2g", 0, 0, 0.1006], ["Ti", "2g", 0, 0, 0.3069], ["Rh", "1c", 0.5, 0.5, 0], ["Rh", "2h", 0.5, 0.5, 0.2017], ["Rh", "2h", 0.5, 0.5, 0.3987], ["Zn", "1b", 0, 0, 0.5]]}}, "values": {"formation_energy_eV_per_atom": -0.793, "energy_above_hull_meV_per_atom": 38, "cohesive_energy_eV_per_atom": 5.53, "band_gap_eV": 0.0, "states_at_fermi_level_per_eV_per_atom": 0.83, "unenhanced_sommerfeld_coefficient_mJ_per_K2_per_mol_of_atoms": 1.96, "density_g_per_cm3": 8.86, "volume_Å3_per_atom": 14.46, "magnetic_order": "none", "dimensions_of_bonding": 3, "is_polar": false, "nearest_neighbours_Å": {"Ti–Rh": 2.6, "Rh–Zn": 2.66}, "neighbours": {"Ti1": "8 Rh at 2.67 Å and 6 Ti (1 at 2.98, 1 at 3.06 and 4 at 3.13 Å)", "Ti2": "8 Rh (4 at 2.60 and 4 at 2.70 Å), 1 Zn at 2.85 Å and 5 Ti (1 at 3.06 and 4 at 3.13 Å)", "Rh1": "8 Ti at 2.67 Å and 6 Rh (2 at 2.99 and 4 at 3.13 Å)", "Rh2": "8 Ti (4 at 2.67 and 4 at 2.70 Å) and 6 Rh (1 at 2.93, 1 at 2.99 and 4 at 3.13 Å)", "Rh3": "4 Ti at 2.60 Å, 4 Zn at 2.66 Å and 6 Rh (1 at 2.93, 1 at 2.96 and 4 at 3.13 Å)", "Zn": "8 Rh at 2.66 Å, 2 Ti at 2.85 Å and 4 Zn at 3.13 Å"}, "lowest_mixture_of_other_formulas": [{"formula": "TiRh", "space_group": "Cmcm", "share_of_atoms": 0.6, "formation_energy_eV_per_atom": -0.814, "structure_is_by_analogy": true}, {"formula": "TiRh2Zn", "space_group": "Fm-3m", "share_of_atoms": 0.4, "formation_energy_eV_per_atom": -0.856, "structure_is_from": "the Materials Project"}], "energy_above_that_mixture_meV_per_atom": 38}, "notes_on_the_results": {"notes": ["No lower state came from starting with parallel or opposed spins."]}, "run_times": {"relaxation_and_ground_state": ["The learned potential PET-MAD, first guess at the structure, which DFT may not use (10 atoms): 13 s on 4 vCPUs (Intel Xeon).", "r²SCAN single point, 15 runs (10 atoms): from 5 s (256 k-points, light settings) to 23 s (256 k-points, spin-polarised, light settings) on 4 vCPUs (AMD EPYC), summing to 3.2 min.", "r²SCAN single point, 5 runs (20 atoms, 128 k-points, spin-polarised, light settings): 12 to 20 s each on 16 vCPUs (Intel Xeon), summing to 76 s.", "r²SCAN relaxation, 2 runs (10 atoms): 12 s (288 k-points, 6 steps) and 13 s (676 k-points, 4 steps) on 16 vCPUs (Intel Xeon).", "r²SCAN single point with band energies (10 atoms, 324 k-points, bands at 162 k-points): 6 s on 16 vCPUs (AMD EPYC).", "Together these used 42 vCPU-minutes."]}}